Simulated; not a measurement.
{"formula": "Zr(Se2O5)(SeO4)", "space_group": "Cc", "property": "relaxed structure and formation energy", "method": {"name": "r²SCAN", "program": "dft", "known_error": "On oxides and halides in our tests, it missed measured formation enthalpies by 0.07 eV per atom and volumes by 1% on average. Its competing phases and elements may have used any of our builds. Put on one zero, their energies agreed within 0.13 meV per atom in nine of ten, but about one magnetic run in fifty ended in another state."}, "notes": ["The hull is built from a list of measured and predicted phases of these elements, in the same method. Most of those were relaxed by a learned potential and then loosely by DFT, which in a few left the potential's cell as it was.", "In our tests the cohesive energies of 22 transition metals missed by 0.4 eV per atom on average, and a compound carries its elements' errors in proportion.", "A label such as Se1 counts that element's sites, in the structure's order.", "Our list of phases has no other structure of this formula, so none was compared.", "The gap in r²SCAN is typically 20 to 30% too narrow, by our tests."], "values": {"formation_energy_eV_per_atom": -1.363, "energy_above_hull_meV_per_atom": 39, "cohesive_energy_eV_per_atom": 4.35, "band_gap_eV": 3.82, "gap_is_direct": false, "least_direct_gap_eV": 3.88, "density_g_per_cm3": 3.8, "volume_Å3_per_atom": 15.88, "magnetic_order": "none", "dimensions_of_bonding": 3, "is_polar": true, "nearest_neighbours_Å": {"Se–O": 1.61, "Zr–O": 2.06}, "neighbours": {"Zr": "6 O at 2.06 to 2.12 Å [ZrO₆ octahedron, angles 80 to 109°]", "Se1": "4 O (1 at 1.61, 1 at 1.62 and 2 at 1.68 Å) [SeO₄ tetrahedron, angles 105 to 117°]", "Se2 and Se3": "3 O at 1.66 to 1.83 Å [SeO₃ trigonal pyramid]", "O1, O2, O3, O6, O7 and O9": "1 Se at 1.66 to 1.69 Å and 1 Zr at 2.06 to 2.12 Å (Se–O–Zr 136 to 164°)", "O4 and O8": "1 Se at 1.61 to 1.62 Å", "O5": "2 Se at 1.82 and 1.83 Å (129° apart)"}, "lowest_mixture_of_other_formulas": [{"formula": "Zr(SeO3)2", "space_group": "P2_1/c", "share_of_atoms": 0.692, "formation_energy_eV_per_atom": -1.786, "structure_is_by_analogy": true}, {"formula": "SeO2", "space_group": "P4_2/mbc", "share_of_atoms": 0.231, "formation_energy_eV_per_atom": -0.705, "structure_is_from": "the Materials Project"}, {"formula": "O2", "space_group": "C2/m", "share_of_atoms": 0.077, "formation_energy_eV_per_atom": -0.028, "structure_is_from": "the Materials Project"}], "energy_above_that_mixture_meV_per_atom": 39}, "structure": {"cell": {"a": 14.005, "b": 7.192, "c": 9.847, "beta": 123.63}, "sites": [["Zr", "4a", 0, 0.1947, 0], ["Se", "4a", 0.066, 0.3986, 0.7338], ["Se", "4a", 0.2775, 0.0354, 0.7988], ["Se", "4a", 0.325, 0.4135, 0.6572], ["O", "4a", 0.0509, 0.3717, 0.1999], ["O", "4a", 0.0808, 0.3605, 0.913], ["O", "4a", 0.1483, 0.0429, 0.1435], ["O", "4a", 0.1897, 0.3477, 0.7655], ["O", "4a", 0.3239, 0.1631, 0.6848], ["O", "4a", 0.359, 0.1488, 0.323], ["O", "4a", 0.379, 0.3971, 0.5442], ["O", "4a", 0.4563, 0.2101, 0.0881], ["O", "4a", 0.4438, 0.4769, 0.8362]], "relaxed_in": "r²SCAN", "before_relaxation": {"source": "a calculated one from the Alexandria database", "space_group": "Cc", "cell": {"a": 14.028, "b": 7.403, "c": 10.069, "beta": 123.37}, "sites": [["Zr", "4a", 0, 0.201, 0], ["Se", "4a", 0.0579, 0.3991, 0.7255], ["Se", "4a", 0.2725, 0.0401, 0.7983], ["Se", "4a", 0.326, 0.4113, 0.6625], ["O", "4a", 0.0561, 0.3725, 0.2014], ["O", "4a", 0.0823, 0.3577, 0.9091], ["O", "4a", 0.1487, 0.0506, 0.1403], ["O", "4a", 0.1747, 0.3327, 0.7369], ["O", "4a", 0.3292, 0.1639, 0.6947], ["O", "4a", 0.3608, 0.1398, 0.3387], ["O", "4a", 0.3846, 0.3997, 0.5545], ["O", "4a", 0.4379, 0.1932, 0.0852], ["O", "4a", 0.4419, 0.4844, 0.84]]}}, "notes_on_the_results": {"notes": ["DFT reaches this structure both by itself and after a learned potential has taken the relaxation's first steps. No distortion of lower symmetry was looked for, except any that an order of spins or orbitals brings, so the crystal may be unstable against one.", "Through its 6 O, Zr shares corners with 6 Se. Through its 4 O, Se1 shares corners with 2 Zr. Through their 3 O, Se2 and Se3 each share corners with 2 Zr and 1 Se (Se–O–Se 129°).", "The formation energy is relative to ω-Zr (lower in r²SCAN than its usual form), trigonal Se and O₂ molecules.", "No moments survive from a start with parallel spins.", "The band gap is indirect, from the zone-boundary point k = (0.5, 0.5, −0.5) to a point near k = (0.69, 0, 0.08). The least direct gap lies at a point near k = (0.69, 0, 0.08). Here k is in the reciprocal axes of the conventional cell."]}, "run_times": {"relaxation_and_ground_state": ["The learned potential PET-MAD, first guess at the structure, which DFT may not use (26 atoms): 17 s on 4 vCPUs (AMD EPYC).", "r²SCAN single point, 3 runs (26 atoms): from 16 s (3×3×3 k-mesh, spin-polarised) to 17 s (108 k-points) on 16 vCPUs (AMD EPYC), summing to 50 s.", "r²SCAN relaxation, 2 runs (26 atoms, 9 steps): 21 s (16 k-points) and 24 s (30 k-points) on 16 vCPUs (AMD EPYC).", "r²SCAN single point with band energies, 2 runs (26 atoms, 30 k-points): 14 s (bands at 39 k-points) and 31 s (bands at 74 k-points) on 16 vCPUs (AMD EPYC).", "Together these used 38 vCPU-minutes."]}}